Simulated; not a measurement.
{"formula": "Li2PdNpO6", "space_group": "R3", "property": "refractive index and optical absorption", "method": {"name": "r²SCAN by independent particles, moved to HSE06's gap, without excitons, local fields, phonons or spin–orbit coupling", "program": "dft", "known_error": "We have no test on magnets, and in our tests on 54 other crystals with direct gaps over 1.2 eV, it missed the refractive index measured below the gap by 3% on average."}, "notes": ["Spin–orbit coupling, which is left out, splits a partly filled f shell, and may change the gap and this spectrum markedly.", "The onsets share the error of HSE06's gap. We have no test on such magnets, and in our tests on four magnetic dioxides of actinides HSE06 missed the measured gap by 0.3 eV on average.", "Coordinates of k are in the reciprocal axes of the conventional cell.", "The remaining notes are on the crystal's structure and ground state.", "A partly filled 5f shell has several states in r²SCAN, and a calculation can end in one that is up to 0.1 eV per atom above the lowest, with another gap and another ranking of the magnetic orders.", "The ground state's moments on neptunium are the spins alone, without the orbital moments that spin–orbit coupling brings. The real moments on neptunium, and their order, may be quite different, or they may vanish.", "r²SCAN puts the filled 5f levels of neptunium too high and the empty ones too low, so the real gap may be much wider than r²SCAN's, as it was by 1.5 to 2 eV in our tests of three dioxides.", "r²SCAN can choose the wrong magnetic order, or give one to a crystal that really has none."], "caution": "Some of these results are doubtful; see the notes after them.", "values": {"refractive_index_at_long_wavelengths": 2.54, "electronic_permittivity": 6.46, "refractive_index_at_589_nm": 2.72, "refractive_index_at_589_nm_by_polarisation": {"across c": 2.71, "along c": 2.74}, "birefringence_at_long_wavelengths": 0.037, "birefringence_at_589_nm": 0.032, "abbe_number": null, "onset_of_direct_absorption_at_1_per_μm_eV": 3.03, "onset_above_band_gap_eV": 0.68, "onset_of_direct_absorption_at_10_per_μm_eV": 3.34, "direct_absorption_at_589_nm_per_μm": 0, "efficiency_of_an_ideal_solar_cell_0.5_μm_thick_by_direct_absorption_percent": 3.9}, "structure": {"cell": {"a": 5.199, "c": 13.938}, "sites": [["Li", "3a", 0, 0, 0], ["Li", "3a", 0, 0, 0.501], ["Pd", "3a", 0, 0, 0.213], ["Np", "3a", 0, 0, 0.7141], ["O", "9b", 0.0351, 0.338, 0.2916], ["O", "9b", 0.0412, 0.6899, 0.7936]], "relaxed_in": "r²SCAN", "starting_structure": "a calculated one from the Alexandria database"}, "ground_state": {"method": "r²SCAN", "program": "dft", "energy_above_hull_meV_per_atom": 53, "magnetic_order": "ferromagnetic"}, "notes_on_the_results": {"notes": ["Every transition is moved up by 1.60 eV, which makes the least direct gap 2.63 eV, as in HSE06. The band gap in HSE06 is 2.35 eV, and without phonons nothing is absorbed between the two.", "The transition across r²SCAN's least direct gap, at the zone-boundary point k = (0.5, 0, 0.5), is forbidden or nearly so: its Kane energy 2|p|²/m is under 0.01 eV. No transition at that point up to 3.0 eV higher has a mean Kane energy of 1 eV.", "Direct absorption that is under 1 per μm, but can still matter in a thick piece, begins at the least direct gap of 2.63 eV.", "Some polarisation reaches 1 per μm at 3.03 eV, and at 3.13 eV all of them do, a spread of 0.10 eV. By axis, it is first reached at 3.03 eV across c and 3.13 eV along c.", "Up to 10 eV, the mean ε₂, smoothed by 0.1 eV, has peaks of 9.1 at 4.4 eV and 8.8 at 6.1 eV.", "The mean index rises by 0.1683 from 656 to 486 nm, for an Abbe number of 10.2, which doesn't count, since the crystal absorbs at or near those wavelengths.", "Sunlight (AM1.5G) offers 8.2 mA/cm² above the band gap of 2.35 eV, of which a film 500 nm thick on a mirror, with no reflection at its front, absorbs 2.1 by direct transitions. With only the radiative loss of a perfect absorber with that gap, a film's efficiency would be 3.9%. That is as uncertain as the absorption near the edge.", "The shift exceeds the gap that it corrects, so the strength of the absorption near the edge is uncertain. Where that absorption is strong, the index is uncertain too, even at long wavelengths. In a magnet one shift for all transitions is crude, and those within an ion's own shell, which colour many such crystals, are missing. With Np, spin–orbit coupling could lower the edge by anything from almost nothing to about 1.2 eV, and no value from this spectrum is corrected for that. If p, d or f levels of Np form a band edge, spin–orbit coupling mixes them, which can brighten a weak or forbidden transition, though not one that parity forbids, and can shrink the spread between polarisations. r²SCAN misplaces the f levels of Np, so the transitions from or to them are unreliable."]}, "run_times": {"this_property": ["HSE06 single point, 2 runs (10 atoms, 4×4×4 k-mesh, spin-polarised): 25 to 30 s each on 16 vCPUs (AMD EPYC).", "PBEsol+U single point, 2 runs (10 atoms, 3×3×3 k-mesh, spin-polarised): 3 s each on 4 vCPUs (AMD EPYC).", "PBEsol+U search for the lowest filling of the orbitals (10 atoms, 3×3×3 k-mesh, spin-polarised, light settings): 21 s on 4 vCPUs (AMD EPYC).", "r²SCAN single point with independent-particle optics, 2 runs (10 atoms, 432 k-points, spin-polarised): 47 s (1 k-point for the optics, 30 empty bands) and 79 s (44 empty bands, k·p interpolation between the k-points) on 16 vCPUs.", "Together these used 50 vCPU-minutes."]}}